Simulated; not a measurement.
{"formula": "Cs2TeI6", "space_group": "Fm-3m", "property": "relaxed structure and ground state", "method": {"name": "revPBE+D3", "program": "dft", "in_general": "The crystal is relaxed with density functional theory in a plane-wave PAW code, using revPBE+D3, with spin. That is revPBE, a GGA functional, with the D3(BJ) correction for dispersion forces. DFT starts from a learned potential's guess (PET-MAD or PET-OMat) where that lies near the starting structure, and from the starting structure too where the guess goes far. A few collinear magnetic orders are tried wherever a moment survives, and the relaxation keeps the starting symmetry unless such an order lowers it. All this is at 0 K, for perfectly ordered crystals, without zero-point energy, spin–orbit coupling or a Hubbard U.", "caveats": ["Spin–orbit coupling, which is left out, may narrow this gap. In our tests on 207 iodides, pooled over methods from PBE and r²SCAN to hybrids and G₀W₀, it took 0.2 eV off the gap in the median, and up to 0.5."]}, "structure": {"cell": {"a": 11.746}, "sites": [["Cs", "8c", 0.25, 0.25, 0.25], ["Te", "4a", 0, 0, 0], ["I", "24e", 0.2519, 0, 0]], "relaxed_in": "revPBE+D3", "starting_structure": "a calculated one from the Materials Project", "before_relaxation": {"space_group": "Fm-3m", "cell": {"a": 11.865}, "sites": [["Cs", "8c", 0.25, 0.25, 0.25], ["Te", "4a", 0, 0, 0], ["I", "24e", 0.2493, 0, 0]]}}, "values": {"volume_Å3_per_atom": 45.01, "density_g_per_cm3": 4.73, "formation_energy_eV_per_atom": -0.834, "band_gap_eV": 1.28, "least_direct_gap_eV": 1.63, "magnetic_order": "none"}, "measured": ["Measured at an unlisted temperature: a = 11.700 Å (Manojlovic, Bulletin of the Institute of Nuclear Sciences Boris Kidrich 6, 149, 1956; COD 1534979). The relaxed volume is 1.2% larger. Only the cell is compared, since that entry's coordinates are uncertain."], "notes_on_the_results": {"notes": ["Relaxed Cs₂TeI₆: space group Fm-3m, 9 atoms in the primitive cell, 45.01 Å³ per atom, 4.73 g/cm³", "Neighbours: Cs has 12 I at 4.15 Å [CsI₁₂ cuboctahedron]. Te has 6 I at 2.96 Å [TeI₆ octahedron]. I has 1 Te at 2.96 Å and 4 Cs at 4.15 Å.", "Formation energy: −0.834 eV per atom, from bcc Cs (space group Im-3m), trigonal Te (space group P3_121) and solid I₂ (space group Cmce).", "Magnetism: no moments survive from a start with parallel spins.", "Band gap (revPBE+D3): 1.28 eV, indirect, from Γ to L. The least direct gap is 1.63 eV, at L. Spin–orbit coupling, which is left out, may narrow this gap. In our tests on 207 iodides, pooled over methods from PBE and r²SCAN to hybrids and G₀W₀, it took 0.2 eV off the gap in the median, and up to 0.5."]}, "run_times": {"this_calculation": ["revPBE+D3 single point (9 atoms, 3×3×3 k-mesh, spin-polarised): 12 s on 4 vCPUs (Intel Xeon).", "revPBE+D3 relaxation, 2 runs (9 atoms): 25 s (3×3×3 k-mesh, 6 steps) and 32 s (5×5×5 k-mesh, 5 steps) on 4 vCPUs (Intel Xeon).", "revPBE+D3 single point with band energies, 2 runs (9 atoms, 3×3×3 k-mesh): 9 s (bands at 13 k-points) and 15 s (bands at 22 k-points) on 4 vCPUs (Intel Xeon).", "s-dftd3, D3 dispersion energies at several volumes (9 atoms): 1 s on 4 vCPUs (Intel Xeon).", "Together these used 6.3 vCPU-minutes."]}}